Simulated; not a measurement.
{"formula": "ScZr2Au3", "space_group": "Cmmm", "property": "plasma frequency and Fermi velocity", "method": {"name": "r²SCAN", "program": "The DFT code and BoltzTraP2 26.3.1", "known_error": "In our tests on 28 metals, its plasma frequencies missed the measured ones by 13% in the median and were mostly too high, most of all in the magnets Fe and FeSn, at 1.7 and 2.6 times the measured."}, "notes": ["BoltzTraP2 interpolated the bands from 2620 irreducible k-points. The sums over the Fermi surface are at 300 K, without spin–orbit coupling. The plasma frequency is Drude's, unscreened. All electrons are taken to have one mean free path λ, which isn't calculated. Correlations that make electrons heavier are left out.", "These are the figures of the magnetic order that is given, and can change much with that order.", "The remaining notes are on the crystal's structure and ground state.", "r²SCAN can give a metal moments that are too large, or that the real one lacks, and can choose the wrong order."], "caution": "The crystal's structure or ground state is in some doubt; see the notes after the results.", "structure": {"cell": {"a": 4.815, "b": 14.383, "c": 6.88}, "sites": [["Sc", "4i", 0, 0.3299, 0], ["Zr", "2a", 0, 0, 0], ["Zr", "2d", 0, 0, 0.5], ["Zr", "4j", 0, 0.3515, 0.5], ["Au", "4l", 0, 0.5, 0.2132], ["Au", "8n", 0, 0.1805, 0.2658]], "relaxed_in": "r²SCAN", "starting_structure": "a calculated one from the Alexandria database"}, "values": {"plasma_frequency_eV": 2.83, "rms_fermi_velocity_1e5_m_per_s": 3.13, "resistivity_times_mean_free_path_1e-16_ohm_m2": 20.9, "lowest_plasma_frequency_eV": 2.3, "highest_plasma_frequency_eV": 3.12, "resistivity_times_mean_free_path_along_best_axis_1e-16_ohm_m2": 17.3, "resistivity_times_mean_free_path_along_worst_axis_1e-16_ohm_m2": 28.2, "spin_polarisation_of_current_percent": -7}, "ground_state": {"method": "r²SCAN", "program": "dft", "energy_above_hull_meV_per_atom": 55, "magnetic_order": "ferromagnetic", "kind_of_order_is_decided_in_this_method": false}, "notes_on_the_results": {"notes": ["The plasma frequency is 3.12 eV along a, 2.99 along b and 2.30 along c, with a root mean square of 2.83.", "The resistivity times λ is 17.3 × 10⁻¹⁶ Ω m² along a, 19.8 along b and 28.2 along c, with a harmonic mean of 20.9.", "The mean plasma frequency is 1.93 eV for the majority spin and 2.06 eV for the minority spin, which add in squares. In these sums the two spins have 0.35 and 0.27 states per eV and atom, with root-mean-square velocities of 2.85 and 3.45 × 10⁵ m/s. With one relaxation time, the current's spin polarisation is 7%, in favour of the minority spin.", "The remaining notes are on the crystal's structure and ground state.", "The magnetic order is undecided, since the lowest states are too close to rank with confidence."]}, "run_times": {"this_property": ["r²SCAN single point with band energies, 15 runs (12 atoms, 384 k-points, spin-polarised): from 41 s (bands at 70 k-points) to 2.2 min (bands at 320 k-points) on 16 vCPUs, summing to 22 min.", "BoltzTraP2, band interpolation and Boltzmann transport, 5 runs (12 atoms): from 4 s (16 bands, 70 irreducible k-points) to 43 s (17 bands, 2,620 irreducible k-points) on 4 vCPUs (Intel Xeon), summing to 69 s.", "Together these used 5.9 vCPU-hours."]}}